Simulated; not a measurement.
{"formula": "SrTa2O6", "space_group": "P4/mmm", "property": "Seebeck coefficient against doping and temperature", "of": {"carriers": "electrons"}, "method": {"name": "Boltzmann equation at a constant relaxation time, on r²SCAN's bands with spin–orbit coupling", "program": "The DFT code and BoltzTraP2 26.3.1", "known_error": "In our only tests with gaps over 1 eV in r²SCAN, on three oxides and TiCoSb, whose gaps reach 2.2 eV, it fell short of all 14 measured coefficients, typically by a third."}, "notes": ["BoltzTraP2 interpolated the bands from 192 k-points that symmetry leaves distinct, and misses further points near the edges by about 1 meV.", "Each mass is that of one parabolic band with as many electrons and the same conductivity or Seebeck coefficient.", "While one sign of carrier conducts, the coefficient depends on how the relaxation time changes with energy, and not on its length. The second set of values has scattering in proportion to the density of states, which in doped crystals missed measurements by more, nearly always falling short, and sometimes had the wrong sign.", "The highest power factor is sought among the dopings of 10¹⁷ to 10²¹ per cm³ that give the coefficient the carriers' own sign, and leave the Fermi level within 0.5 eV of the gap.", "Doping only moves the Fermi level in the static crystal's bands, which is crude at 10²¹ per cm³. Phonon drag and polarons are left out, and whether the crystal can be so doped or so heated isn't calculated.", "The remaining notes are on the crystal's structure and ground state.", "The gap in r²SCAN is typically 20 to 30% too narrow, by our tests."], "caution": "Some of these results are doubtful; see the notes after them.", "values": {"net_doping_per_cm3": [1e+18, 1e+19, 1e+20, 1e+21], "seebeck_coefficient_microvolt_per_K": {"300 K": [-469, -275, -108, -23], "600 K": [-565, -368, -184, -47], "900 K": [-620, -423, -231, -74]}, "seebeck_coefficient_with_scattering_by_density_of_states_microvolt_per_K": {"300 K": [-411, -222, -73, -13], "600 K": [-507, -311, -132, -24], "900 K": [-563, -365, -178, -35]}, "seebeck_coefficient_by_axis_microvolt_per_K": {"a": {"300 K": [-470, -276, -109, -22], "600 K": [-566, -369, -184, -46], "900 K": [-620, -423, -231, -70]}, "c": {"300 K": [-418, -222, -55, -52], "600 K": [-500, -303, -126, -216], "900 K": [-612, -418, -257, -308]}}, "conductivity_over_relaxation_time_1e18_per_ohm_m_s": {"300 K": [0.061, 0.61, 5.9, 49], "600 K": [0.058, 0.58, 5.7, 48], "900 K": [0.056, 0.56, 5.5, 46]}, "conductivity_over_relaxation_time_by_axis_1e18_per_ohm_m_s": {"a": {"300 K": [0.089, 0.89, 8.7, 73], "600 K": [0.086, 0.86, 8.5, 71], "900 K": [0.083, 0.82, 8.1, 67]}, "c": {"300 K": [0.004, 0.038, 0.21, 0.59], "600 K": [0.0024, 0.023, 0.17, 1.1], "900 K": [0.0018, 0.018, 0.15, 2.3]}}, "fermi_level_above_the_conduction_band_bottom_eV": {"300 K": [-0.07, -0.01, 0.09, 0.38], "600 K": [-0.21, -0.08, 0.06, 0.37], "900 K": [-0.36, -0.18, 0.02, 0.36]}, "conductivity_mass_in_electron_masses": {"300 K": [0.46, 0.46, 0.48, 0.58], "600 K": [0.48, 0.48, 0.49, 0.59], "900 K": [0.51, 0.51, 0.52, 0.62]}, "seebeck_mass_in_electron_masses": {"300 K": [0.83, 0.83, 0.85, 0.75], "600 K": [0.87, 0.88, 0.9, 0.79], "900 K": [0.89, 0.89, 0.9, 0.85]}, "highest_power_factor_over_relaxation_time_1e10_W_per_m_K2_s": {"300 K": 7.0, "600 K": 21, "900 K": 35}, "doping_at_that_power_factor_per_cm3": {"300 K": 7e+19, "600 K": 2e+20, "900 K": 3e+20}, "seebeck_coefficient_at_that_power_factor_microvolt_per_K": {"300 K": -132, "600 K": -128, "900 K": -148}, "gap_of_these_bands_eV": 2.61}, "structure": {"cell": {"a": 3.932, "c": 7.969}, "sites": [["Sr", "1a", 0, 0, 0], ["Ta", "2h", 0.5, 0.5, 0.2605], ["O", "1c", 0.5, 0.5, 0], ["O", "1d", 0.5, 0.5, 0.5], ["O", "4i", 0, 0.5, 0.2334]], "relaxed_in": "r²SCAN", "starting_structure": "a calculated one from the Open Quantum Materials Database"}, "ground_state": {"method": "r²SCAN", "program": "dft", "energy_above_hull_meV_per_atom": 27, "magnetic_order": "none"}, "notes_on_the_results": {"notes": ["The bands have a gap of 2.61 eV, against a gap of 2.66 eV without spin–orbit coupling.", "Within 0.3 eV of their bottom, the conduction bands have minima at Γ (one valley) and at Z (one valley, 0.14 eV higher). Valleys with a barrier of under 15 meV between them count as one.", "The values without an axis are for grains of all orientations side by side. It can conduct under 5% as well along c as it does at best, so the coefficient there is of little use.", "The remaining notes are on the crystal's structure and ground state.", "The crystal lies 27 meV per atom above another structure of this formula, a measured one (COD 1534928) in space group Pnma."]}, "run_times": {"this_property": ["r²SCAN+SOC single point with band energies, 3 runs (9 atoms, 64 k-points): from 12 s (bands at 52 k-points) to 36 s (bands at 140 k-points) on 16 vCPUs (Intel Xeon), summing to 64 s.", "BoltzTraP2, band interpolation and Boltzmann transport (9 atoms, 10 bands, 192 irreducible k-points): 5 s on 4 vCPUs (AMD EPYC).", "BoltzTraP2, band interpolation and search for valleys (9 atoms, 10 bands, 192 irreducible k-points): 3 s on 4 vCPUs (AMD EPYC).", "Together these used 18 vCPU-minutes."]}}